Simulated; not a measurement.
{"formula": "Li3Ca2PaSe6", "space_group": "C2/m", "property": "effective masses", "method": {"name": "r²SCAN without spin–orbit coupling or phonons, as the bare bands' conductivity masses, averaged over each edge's carriers at 300 K", "program": "The DFT code and BoltzTraP2 26.3.1"}, "notes": ["A carrier's mass is the harmonic mean over directions.", "The distance to the next band is the least at one k-point, among the states within 0.1 eV of the edge.", "A density-of-states mass gives the effective density of states at 300 K, and can lie under the conductivity mass where a band isn't parabolic.", "Values are capped at 50 mₑ. A heavier mass is only rough, and the interpolation's noise can make it far too light.", "In reality an actinide's 5f bands are much changed by spin–orbit coupling and by correlation, which are left out, so the figures for any edge that is made of them are only a rough guide.", "Coordinates of k are in the reciprocal axes of the conventional cell.", "The remaining notes are on the crystal's structure and ground state.", "Few compounds of Pa have been made, so a missing competing phase is likelier than usual.", "The gap in r²SCAN is typically 20 to 30% too narrow, by our tests.", "With spin–orbit coupling a gap in r²SCAN is usually too narrow, so it needn't be nearer the real one than the gap without."], "caution": "Some of these results are doubtful; see the notes after them.", "values": {"electron_mass_mₑ": "over 50", "electron_masses_by_direction_mₑ": {"at 7° from a": 45, "along b": 47, "at 7° from the normal to the ab plane": "over 50"}, "electron_density_of_states_mass_mₑ": 21, "effective_density_of_conduction_states_at_300_K_per_cm3": 2.4e+21, "conduction_bottom_at": "zone-boundary point k = (0, 1, 0.5)", "distance_to_the_next_conduction_band_eV": 0.13, "hole_mass_mₑ": 1.5, "hole_masses_by_direction_mₑ": {"at 9° from the normal to the ab plane": 1.2, "at 9° from a": 1.8, "along b": 1.8}, "hole_density_of_states_mass_mₑ": 4.6, "effective_density_of_valence_states_at_300_K_per_cm3": 2.5e+20, "valence_top_at": "near k = (0.28, 0, −0.03)", "distance_to_the_next_valence_band_eV": 0.1}, "structure": {"cell": {"a": 7.121, "b": 12.389, "c": 6.872, "beta": 109.95}, "sites": [["Li", "2a", 0, 0, 0], ["Li", "4g", 0, 0.3446, 0], ["Ca", "4h", 0, 0.168, 0.5], ["Pa", "2d", 0, 0.5, 0.5], ["Se", "4i", 0.2627, 0, 0.7477], ["Se", "8j", 0.2413, 0.342, 0.7542]], "relaxed_in": "r²SCAN", "starting_structure": "a calculated one from the Alexandria database"}, "ground_state": {"method": "r²SCAN", "program": "dft", "energy_above_hull_meV_per_atom": 0, "magnetic_order": "none"}, "notes_on_the_results": {"notes": ["Electrons, whose edge lies at the zone-boundary point k = (0, 1, 0.5): 44.6 mₑ at 7° from a, 46.7 along b and 110 at 7° from the normal to the ab plane, with a harmonic mean of 57. Their density-of-states mass, with all bands and valleys, is 21.1 mₑ. At the edge's own wavevector, the next band lies 0.31 eV higher. Among the states within 0.1 eV of the edge, that vertical distance falls to about 0.13 eV.", "With spin–orbit coupling the conduction bottom is at Γ, so the electrons' masses may differ from these."], "on_the_method": {"known_error": "We have no test on bands as narrow as its electrons', whose masses depend strongly on the functional, and whose real carriers often hop as small polarons."}}, "run_times": {"this_property": ["r²SCAN single point with band energies, 5 runs (12 atoms, 36 k-points): from 7 s (bands at 64 k-points) to 16 s (bands at 288 k-points) on 16 vCPUs (AMD EPYC), summing to 60 s.", "r²SCAN single point with band energies (12 atoms, 36 k-points, bands at 1 k-point): 17 s on 4 vCPUs (Intel Xeon).", "BoltzTraP2, band interpolation and Boltzmann transport (12 atoms, 10 bands, 571 irreducible k-points): 12 s on 4 vCPUs (AMD EPYC).", "Together these used 18 vCPU-minutes."]}}